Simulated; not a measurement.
{"formula": "TaMoO4", "space_group": "Cmmm", "property": "band gap", "method": {"name": "HSE06, without phonons or spin–orbit coupling", "program": "dft", "known_error": "In our one test on a magnet of a 4d or 5d metal HSE06's gap was about 2 eV wider than the measured one, and in 44 magnetic insulators of 3d metals it missed by 0.7 eV on average."}, "notes": ["Whether the gap is direct is judged in the zone of the magnetic cell, which is twice as large as the crystal's primitive cell and folds its bands.", "Spin–orbit coupling, which is left out, may change this gap.", "An atomic sphere holds only a third to three quarters of a 4d or 5d ion's spin.", "The remaining notes are on the crystal's structure and ground state.", "The gap in r²SCAN+U may be too narrow, but a U on Mo or W can also open a gap in a crystal that is really a metal.", "r²SCAN+U can choose the wrong magnetic order, or give one to a crystal that really has none."], "caution": "Some of these results are doubtful; see the notes after them.", "structure": {"cell": {"a": 6.749, "b": 6.831, "c": 3.122}, "sites": [["Ta", "2a", 0, 0, 0], ["Mo", "2c", 0.5, 0, 0.5], ["O", "4g", 0.2895, 0, 0], ["O", "4j", 0, 0.1863, 0.5]], "relaxed_in": "r²SCAN+U (U = 2.7 eV on Mo)", "starting_structure": "a calculated one from the Alexandria database"}, "values": {"band_gap_eV": 1.39, "gap_type": "indirect", "least_direct_gap_eV": 1.57, "band_gap_with_spin_orbit_eV": null, "sizes_of_the_largest_moments_within_atomic_spheres_μB": {"Mo": 1.68}}, "ground_state": {"method": "r²SCAN+U", "program": "dft", "energy_above_hull_meV_per_atom": 30, "band_gap_eV": 1.32, "band_gap_with_spin_orbit_eV": 1.32, "magnetic_order": "antiferromagnetic"}, "notes_on_the_results": {"notes": ["HSE06 can hold up moments and open a false gap in a compound of a 4d or 5d metal that is really a metal, as many ruthenates and molybdates are.", "HSE06 with spin–orbit coupling isn't set up here for magnets. The change that the coupling makes in r²SCAN+U would leave a gap of 1.40 eV, but what it does to this partly filled shell there needn't hold in HSE06.", "The remaining notes are on the crystal's structure and ground state.", "The crystal lies 30 meV per atom above another structure of this formula, one from our own calculations in space group P-42_1m.", "A U works against bonds between atoms of Mo or W, and favours moments in their place: in our tests with r²SCAN, it removed the pairs of MoO₂'s measured structure, and took the real La₂Mo₂O₇ from 9 to 67 meV per atom above the hull. Here such atoms have moments and lie near enough to bond, so those moments, the structure and any gap may be false, and the crystal may seem more stable than it is."]}, "run_times": {"this_property": ["HSE06 single point with band energies (12 atoms, 54 k-points, bands at 7 k-points, spin-polarised): 91 s on 16 vCPUs (Intel Xeon).", "PBEsol+U single point (12 atoms, 3×3×3 k-mesh, spin-polarised): 2 s on 4 vCPUs (AMD EPYC).", "HSE06 single point (12 atoms, 54 k-points, spin-polarised): 39 s on 16 vCPUs (AMD EPYC).", "Together these used 35 vCPU-minutes."]}}